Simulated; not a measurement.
{"formula": "Ba4YNp3O12", "space_group": "C2/m", "property": "band gap", "method": {"name": "HSE06, without phonons or spin–orbit coupling", "program": "dft", "known_error": "We have no test on such magnets, and in our tests on four magnetic dioxides of actinides HSE06 missed the measured gap by 0.3 eV on average."}, "notes": ["The least direct gap is taken within one spin.", "Spin–orbit coupling, which is left out, splits a partly filled f shell, and may change this gap markedly.", "Coordinates of k are in the reciprocal axes of the conventional cell.", "The remaining notes are on the crystal's structure and ground state.", "A partly filled 5f shell has several states in r²SCAN, and a calculation can end in one that is up to 0.1 eV per atom above the lowest, with another gap and another ranking of the magnetic orders. An order of the 5f electrons can distort a crystal far more here than it really does: in our tests it strained a cubic one by 3.5%.", "The ground state's moments on neptunium are the spins alone, without the orbital moments that spin–orbit coupling brings. The real moments on neptunium, and their order, may be quite different, or they may vanish.", "r²SCAN puts the filled 5f levels of neptunium too high and the empty ones too low, so the real gap may be much wider than r²SCAN's, as it was by 1.5 to 2 eV in our tests of three dioxides.", "r²SCAN can choose the wrong magnetic order, or give one to a crystal that really has none."], "caution": "The crystal's structure or ground state is in some doubt; see the notes after the results.", "structure": {"cell": {"a": 8.691, "b": 12.443, "c": 7.581, "beta": 124.84}, "sites": [["Ba", "2a", 0, 0, 0], ["Ba", "2b", 0, 0.5, 0], ["Ba", "4f", 0.25, 0.25, 0.5], ["Y", "2c", 0, 0, 0.5], ["Np", "2d", 0, 0.5, 0.5], ["Np", "4e", 0.25, 0.25, 0], ["O", "4g", 0, 0.2849, 0], ["O", "4i", 0.2932, 0, 0.5625], ["O", "8j", 0.0899, 0.1282, 0.7498], ["O", "8j", 0.1584, 0.3774, 0.7422]], "relaxed_in": "r²SCAN", "starting_structure": "a calculated one from the Alexandria database"}, "values": {"band_gap_eV": 2.37, "gap_type": "indirect", "valence_top_at": "Γ", "conduction_bottom_at": "zone-boundary point k = (0.5, 0.5, −0.5)", "least_direct_gap_eV": 2.46, "least_direct_gap_at": "zone-boundary point k = (0.5, 0.5, 0)", "band_gap_with_spin_orbit_eV": null}, "ground_state": {"method": "r²SCAN", "program": "dft", "energy_above_hull_meV_per_atom": 21, "band_gap_eV": 0.67, "band_gap_with_spin_orbit_eV": 0.5, "magnetic_order": "ferrimagnetic", "kind_of_order_is_decided_in_this_method": false}, "notes_on_the_results": {"notes": ["Both edges belong to the majority spin.", "HSE06 with spin–orbit coupling isn't set up here for magnets. The change that the coupling makes in r²SCAN would leave a gap of 2.20 eV, but what it does to this partly filled shell there needn't hold in HSE06.", "The remaining notes are on the crystal's structure and ground state.", "The crystal's relaxation moved far from the starting structure.", "The crystal's relaxation began in space group Im-3m with 20 atoms in the primitive cell, and didn't keep that symmetry.", "The magnetic order is undecided, since most of the net moment is that of Np spins, alone or in chains or layers, on which the other spins' couplings largely cancel, and no order was obtained that differs only in that these alternate."]}, "run_times": {"this_property": ["HSE06 single point with band energies, 2 runs (20 atoms, 3×3×3 k-mesh, bands at 7 k-points, spin-polarised): 16 to 27 min each on 16 vCPUs (Intel Xeon).", "PBEsol+U single point, 2 runs (20 atoms, 8 k-points, spin-polarised): 24 s to 3.6 min each on 4 vCPUs (Intel Xeon).", "PBEsol+U search for the lowest filling of the orbitals (20 atoms, 8 k-points, spin-polarised, light settings): 2.9 min on 4 vCPUs (Intel Xeon).", "Together these used 12 vCPU-hours."]}}